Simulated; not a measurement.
{"formula": "Cu2MnSnTe3S", "space_group": "Cm", "property": "altermagnetism and spin splitting", "method": {"name": "r²SCAN+rVV10", "program": "dft", "known_error": "Its classing of a given order agreed with a second analysis for all 137 antiferromagnets in our tests, so it is as sure as the calculated order and structure."}, "notes": ["The values leave out spin–orbit coupling.", "The remaining notes are on the crystal's structure and ground state.", "Without a U, the gap in r²SCAN+rVV10 of a compound with moments on an open d shell can be several times too narrow.", "r²SCAN+rVV10 can choose the wrong magnetic order, or give one to a crystal that really has none."], "values": {"is_altermagnet": false, "largest_spin_moment_within_a_sphere_μB": 4.12}, "structure": {"cell": {"a": 8.443, "b": 8.444, "c": 7.249, "beta": 125.16}, "sites": [["Cu", "4b", 0, 0.2249, 0], ["Mn", "2a", 0.4517, 0, 0.4487], ["Sn", "2a", 0.0016, 0, 0.4728], ["Te", "2a", 0.5978, 0, 0.1971], ["Te", "4b", 0.1274, 0.261, 0.7554], ["S", "2a", 0.1046, 0, 0.2105]], "relaxed_in": "r²SCAN+rVV10", "starting_structure": "a calculated one from the Open Quantum Materials Database"}, "ground_state": {"method": "r²SCAN+rVV10", "program": "dft", "energy_above_hull_meV_per_atom": 84, "magnetic_order": "antiferromagnetic"}, "notes_on_the_results": {"notes": ["In the calculated order, spins are opposed in half of the Mn–Mn pairs at 5.97 Å and in none at 7.25 Å. The real crystal's pattern can be another.", "It isn't an altermagnet, since a translation takes one spin's atoms to the other's, which makes the two spins' bands the same at every k-point. None of the orders that were searched is one."]}}